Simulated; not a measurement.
{"material": "Ir(111) on LaGaO₃(120) (orthorhombic perovskite structure)", "family": "metal films on oxides and halides", "design": {"metal": "Ir(111)", "substrate": "LaGaO3(120)"}, "interface": "Ir(111) on LaGaO₃(120) (orthorhombic perovskite structure)", "metal_structure": "fcc", "model": "A clean film on a clean face, at 0 K. It is strained to a common cell with at least six of its atoms to a layer, and never to a smaller one or a multiple of that, even where the two lattices match, so it usually meets the face at many different sites. The work of adhesion is the work to part them, or twice the metal's surface energy if that is less. The contact angle follows from it by the Young–Dupré equation.", "method": "r²SCAN+rVV10 with PAW at 450 eV, in the DFT code. The learned potential PET-MAD searched for the face's reconstruction and the film's placing, and DFT relaxed the lowest that it found, with the ceramic's lower half held and the film's outer layers rigid. There is no dipole correction. Each material's crystal and surface energy, and an insulator's band edges, were calculated once beforehand, and aren't among this design's timed runs.", "check_against_measurements": {"summary": "The work of adhesion was compared with published wetting, mostly read at second hand (Harding 1970, Ogino 1973, Li 1992, Gladkikh 2015, and others). Nearly all is of liquid drops, whose works were divided by 0.78, the median ratio of the liquids' measured tensions to the calculated surface energies. On 46 pairs, changes were 0.73 J/m² off, against 0.84 for predicting none, but changes of substrate alone were no better than predicting none, and Fe, Co and Ni on silica came out about 1 J/m² too low. So the least change is supported only for a change of metal. A single contact angle, fitted to all pairs, does better, at 0.60. Pairs that reacted in the laboratory were left out, though some are allowed here, such as Ti on MgO. The angle was not scored, and the height and the barrier are unchecked. Three pairs that were found later, on Y₂O₃ and BaTiO₃, were missed by 0.4 to 0.6 J/m², and leave those figures nearly as they are. Only 16 of the listed crystals were compared, so the rest are unchecked, as are films of Sb, Bi and compounds.", "properties": {"work of adhesion": {"bar": "missed, with an error in a change of 0.73 J/m² where at most 0.45 was allowed, and 73% of signs right where 80% were needed", "least_change_taken_as_resolved": "0.8 J/m²"}}, "failed": {"a work of adhesion's change between two substrates": "an error in a change of 0.68 J/m², against a bar of 0.45 and 0.60 for predicting no change"}}, "work_of_adhesion_J_per_m2": 1.51, "work_to_part_J_per_m2": 1.51, "work_to_part_before_sides_relax_J_per_m2": 2.49, "work_to_part_by_PET_MAD_J_per_m2": 1.04, "given_back_as_sides_relax_J_per_m2": {"film": 0.18, "ceramic": 0.81}, "contact_angle_degrees": 119, "metal_surface_energy_J_per_m2": 2.91, "ceramic_surface_energy_mean_of_both_faces_J_per_m2": 1.56, "first_layer_above_highest_ceramic_atom_angstrom": 1.97, "first_layer_to_nearest_ceramic_atom": {"Ir–O": {"least_angstrom": 2.02, "mean_angstrom": 2.75, "film_atoms": 12, "film_atoms_near_the_least": 4, "near_means_within_angstrom": 0.35}, "Ir–La": {"least_angstrom": 2.84, "mean_angstrom": 3.54, "film_atoms": 12, "film_atoms_near_the_least": 2, "near_means_within_angstrom": 0.35}, "Ir–Ga": {"least_angstrom": 2.62, "mean_angstrom": 3.33, "film_atoms": 12, "film_atoms_near_the_least": 4, "near_means_within_angstrom": 0.35}}, "in_the_top_angstrom_of_a_cell_of_the_bare_face": "2 O and 1 La", "area_angstrom2": 74.0, "film_principal_strains": [0.0157, -0.0469], "angle_as_laid_between_film_shortest_in_plane_bond_and_face_shortest_repeat_degrees": 0.0, "k_mesh": [5, 2, 1], "electron_barrier_with_HSE06_edges_eV": 2.88, "ceramic_HSE06_gap_on_its_mesh_eV": 5.53, "barrier_range_over_the_middle_atoms_eV": 0.59, "barrier_definition": "The bulk's HSE06 conduction edge, lined up on the electrostatic potential at the slab's middle atoms, less the slab's r²SCAN+rVV10 Fermi level. The range is the span of those atoms' line-ups. That span is between single sites of a thin, relaxed slab, and isn't the mean's error. In 173 test designs the innermost atoms alone moved the mean by at most about 0.25 eV.", "bulk_HSE06_and_r2SCAN_edges_seconds_on_16_CPUs": 175, "crystals": ["LaGaO₃ is indexed in Pnma, with a = 5.481 Å, b = 7.755 Å, c = 5.508 Å, as DFT relaxed it. It started from the Crystallography Open Database's entry 1526869, which PET-MAD relaxed first."], "structure_relaxed_by_PET_MAD": {"cell_angstrom": [[0.0, 5.508, 0.0], [-13.428, 0.0, 0.0], [0.0, 0.0, 28.866]], "elements": ["O", "O", "La", "O", "Ga", "Ga", "O", "La", "O", "O", "O", "O", "La", "O", "Ga", "Ga", "O", "La", "O", "O", "O", "O", "La", "O", "Ga", "Ga", "O", "La", "O", "O", "O", "O", "La", "O", "Ga", "Ga", "O", "La", "O", "O", "O", "O", "La", "O", "Ga", "Ga", "O", "La", "O", "O", "O", "O", "La", "O", "Ga", "Ga", "O", "La", "O", "O", "Ir", "Ir", "Ir", "Ir", "Ir", "Ir", "Ir", "Ir", "Ir", "Ir", "Ir", "Ir", "Ir", "Ir", "Ir", "Ir", "Ir", "Ir", "Ir", "Ir", "Ir", "Ir", "Ir", "Ir", "Ir", "Ir", "Ir", "Ir", "Ir", "Ir", "Ir", "Ir", "Ir", "Ir", "Ir", "Ir", "Ir", "Ir", "Ir", "Ir", "Ir", "Ir", "Ir", "Ir", "Ir", "Ir", "Ir", "Ir"], "positions_angstrom": [[-12.5, 0.548, 5.5], [-5.732, 4.667, 5.714], [-1.047, 5.444, 6.384], [-7.574, 2.326, 6.558], [-11.152, 5.506, 6.522], [-4.421, 0.019, 6.577], [-0.87, 3.146, 6.55], [-7.69, 0.042, 6.486], [-3.196, 1.364, 6.61], [-9.814, 4.277, 6.776], [-10.318, 1.453, 7.332], [-3.433, 4.195, 7.437], [-12.398, 2.671, 7.899], [-5.589, 0.497, 8.012], [-2.248, 2.703, 7.809], [-8.956, 2.759, 7.796], [-12.283, 5.054, 8.016], [-5.59, 2.873, 7.903], [-1.051, 1.226, 8.467], [-7.623, 4.105, 8.588], [-8.114, 1.268, 8.983], [-1.228, 4.042, 9.093], [-10.095, 0.018, 9.54], [-3.394, 2.343, 9.405], [-6.724, 0.02, 9.611], [-0.018, 5.489, 9.59], [-10.064, 3.145, 9.445], [-3.258, 5.47, 9.649], [-12.252, 1.498, 10.022], [-5.337, 4.251, 10.165], [-5.856, 1.513, 10.559], [-12.409, 4.217, 10.65], [-7.91, 2.755, 11.031], [-1.137, 0.342, 11.14], [-11.196, 2.789, 11.066], [-4.477, 2.732, 11.06], [-7.804, 5.167, 11.175], [-1.059, 2.757, 11.133], [-9.963, 1.412, 11.649], [-3.129, 3.957, 11.732], [-3.573, 1.183, 12.028], [-10.167, 4.214, 12.061], [-5.69, -0.008, 12.712], [-12.234, 2.404, 12.802], [-2.189, -0.053, 12.832], [-8.902, 5.553, 12.82], [-5.507, 3.125, 12.834], [-12.329, 5.52, 12.775], [-7.751, 1.528, 13.167], [-0.925, 4.087, 13.204], [-1.222, 1.433, 13.609], [-7.884, 4.171, 13.714], [-3.374, 2.642, 14.021], [-10.135, 0.488, 14.309], [-6.759, 2.687, 14.328], [-0.046, 2.838, 14.349], [-3.399, 5.009, 14.322], [-10.034, 2.84, 14.038], [-5.442, 1.243, 14.698], [-12.097, 4.219, 14.719], [-3.256, 4.853, 16.412], [-3.287, 7.578, 16.859], [-5.53, 6.214, 16.653], [-7.782, 4.817, 16.765], [-5.536, 8.999, 16.748], [-7.782, 7.614, 16.729], [-9.972, 6.147, 16.418], [-12.24, 4.784, 16.665], [-10.001, 8.926, 16.864], [-12.252, 7.501, 16.748], [-1.069, 6.18, 16.773], [-1.069, 8.894, 16.729], [-1.798, 4.809, 18.918], [-1.781, 7.559, 18.999], [-4.026, 6.166, 18.936], [-6.249, 4.845, 18.935], [-4.022, 8.965, 18.967], [-6.255, 7.566, 18.942], [-8.513, 6.186, 18.915], [-10.74, 4.831, 18.942], [-8.494, 8.944, 18.997], [-10.737, 7.538, 18.968], [-12.963, 6.152, 18.937], [-12.97, 8.936, 18.943], [-0.264, 4.81, 21.152], [-0.264, 7.564, 21.152], [-2.502, 6.187, 21.152], [-4.74, 4.81, 21.152], [-2.502, 8.941, 21.152], [-4.74, 7.564, 21.152], [-6.978, 6.187, 21.152], [-9.216, 4.81, 21.152], [-6.978, 8.941, 21.152], [-9.216, 7.564, 21.152], [-11.454, 6.187, 21.152], [-11.454, 8.941, 21.152], [-3.248, 4.81, 23.366], [-3.248, 7.564, 23.366], [-5.486, 6.187, 23.366], [-7.724, 4.81, 23.366], [-5.486, 8.941, 23.366], [-7.724, 7.564, 23.366], [-9.962, 6.187, 23.366], [-12.2, 4.81, 23.366], [-9.962, 8.941, 23.366], [-12.2, 7.564, 23.366], [-1.01, 6.187, 23.366], [-1.01, 8.941, 23.366]]}, "structure_relaxed_by_DFT": {"cell_angstrom": [[0.0, 5.508, 0.0], [-13.428, 0.0, 0.0], [0.0, 0.0, 28.866]], "elements": ["O", "O", "La", "O", "Ga", "Ga", "O", "La", "O", "O", "O", "O", "La", "O", "Ga", "Ga", "O", "La", "O", "O", "O", "O", "La", "O", "Ga", "Ga", "O", "La", "O", "O", "O", "O", "La", "O", "Ga", "Ga", "O", "La", "O", "O", "O", "O", "La", "O", "Ga", "Ga", "O", "La", "O", "O", "O", "O", "La", "O", "Ga", "Ga", "O", "La", "O", "O", "Ir", "Ir", "Ir", "Ir", "Ir", "Ir", "Ir", "Ir", "Ir", "Ir", "Ir", "Ir", "Ir", "Ir", "Ir", "Ir", "Ir", "Ir", "Ir", "Ir", "Ir", "Ir", "Ir", "Ir", "Ir", "Ir", "Ir", "Ir", "Ir", "Ir", "Ir", "Ir", "Ir", "Ir", "Ir", "Ir", "Ir", "Ir", "Ir", "Ir", "Ir", "Ir", "Ir", "Ir", "Ir", "Ir", "Ir", "Ir"], "positions_angstrom": [[-12.5, 0.548, 5.5], [-5.732, 4.667, 5.714], [-1.047, 5.444, 6.384], [-7.574, 2.326, 6.558], [-11.152, 5.506, 6.522], [-4.421, 0.019, 6.577], [-0.87, 3.146, 6.55], [-7.69, 0.042, 6.486], [-3.196, 1.364, 6.61], [-9.814, 4.277, 6.776], [-10.318, 1.453, 7.332], [-3.433, 4.195, 7.437], [-12.398, 2.671, 7.899], [-5.589, 0.497, 8.012], [-2.248, 2.703, 7.809], [-8.956, 2.759, 7.796], [-12.283, 5.054, 8.016], [-5.59, 2.873, 7.903], [-1.051, 1.226, 8.467], [-7.623, 4.105, 8.588], [-8.114, 1.268, 8.983], [-1.228, 4.042, 9.093], [-10.095, 0.018, 9.54], [-3.394, 2.343, 9.405], [-6.724, 0.02, 9.611], [-0.018, 5.489, 9.59], [-10.064, 3.145, 9.445], [-3.258, 5.47, 9.649], [-12.252, 1.498, 10.022], [-5.337, 4.251, 10.165], [-5.856, 1.509, 10.547], [-12.399, 4.225, 10.647], [-7.896, 2.757, 10.996], [-1.131, 0.347, 11.139], [-11.189, 2.793, 11.052], [-4.476, 2.732, 11.045], [-7.784, 5.16, 11.196], [-1.052, 2.752, 11.113], [-9.968, 1.407, 11.642], [-3.134, 3.967, 11.726], [-3.567, 1.184, 12.014], [-10.138, 4.219, 12.056], [-5.681, -0.014, 12.7], [-12.244, 2.41, 12.767], [-2.185, -0.058, 12.819], [-8.896, 5.573, 12.821], [-5.535, 3.133, 12.789], [-12.323, 5.543, 12.754], [-7.781, 1.586, 13.142], [-0.932, 4.077, 13.179], [-1.216, 1.423, 13.614], [-7.859, 4.262, 13.836], [-3.365, 2.643, 13.977], [-10.134, 0.514, 14.315], [-6.754, 2.7, 14.295], [-0.043, 2.848, 14.312], [-3.396, 4.998, 14.322], [-10.03, 2.857, 13.999], [-5.445, 1.245, 14.634], [-12.1, 4.241, 14.658], [-3.27, 4.859, 16.421], [-3.282, 7.566, 16.769], [-5.531, 6.218, 16.585], [-7.773, 4.803, 16.648], [-5.534, 8.989, 16.658], [-7.779, 7.602, 16.661], [-9.989, 6.145, 16.436], [-12.244, 4.781, 16.596], [-10.001, 8.938, 16.777], [-12.256, 7.508, 16.655], [-1.061, 6.19, 16.678], [-1.068, 8.903, 16.658], [-1.778, 4.806, 18.817], [-1.776, 7.554, 18.908], [-4.017, 6.16, 18.851], [-6.248, 4.836, 18.832], [-4.02, 8.96, 18.865], [-6.245, 7.57, 18.852], [-8.491, 6.181, 18.807], [-10.731, 4.831, 18.858], [-8.489, 8.945, 18.904], [-10.734, 7.536, 18.863], [-12.961, 6.154, 18.844], [-12.959, 8.929, 18.852], [-0.255, 4.807, 21.069], [-0.255, 7.561, 21.069], [-2.493, 6.184, 21.069], [-4.731, 4.807, 21.069], [-2.493, 8.938, 21.069], [-4.731, 7.561, 21.069], [-6.969, 6.184, 21.069], [-9.207, 4.807, 21.069], [-6.969, 8.938, 21.069], [-9.207, 7.561, 21.069], [-11.445, 6.184, 21.069], [-11.445, 8.938, 21.069], [-3.239, 4.807, 23.282], [-3.239, 7.561, 23.282], [-5.477, 6.184, 23.282], [-7.715, 4.807, 23.282], [-5.477, 8.938, 23.282], [-7.715, 7.561, 23.282], [-9.953, 6.184, 23.282], [-12.191, 4.807, 23.282], [-9.953, 8.938, 23.282], [-12.191, 7.561, 23.282], [-1.001, 6.184, 23.282], [-1.001, 8.938, 23.282]]}, "run_times": ["search of a film's placings with PET-MAD (108 atoms): 95 s on 16 vCPUs (AMD EPYC).", "r²SCAN+rVV10 relaxation of a slab, 5 runs (48 to 108 atoms): 73 to 605 s each on 16 vCPUs (AMD EPYC, Intel Xeon).", "r²SCAN+rVV10 levels of a slab (108 atoms): 110 s on 16 vCPUs (AMD EPYC)."]}